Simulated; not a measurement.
{"material": "Zr on InAlP₂(001)", "family": "semiconductors under one contact", "design": {"semiconductor": "InAlP2", "face": "(001)", "contact": "Zr"}, "name": "Zr on InAlP₂(001)", "semiconductor": "InAlP2", "semiconductor_face": "(001)", "contact": "Zr", "contact_structure": "hcp", "contact_space_group": "P6_3/mmc", "spin": "none, so any magnetic order is left out", "terminating_element": null, "segregated_element": null, "method": "Periodic cells of alternating semiconductor and contact, each with two interfaces and its own orientation of the contact, which takes the strain. The learned potential PET-MAD chose each cell's endings and arrangement. Our DFT code then relaxed all but the semiconductor's middle in r²SCAN (PAW, 480 eV). A barrier joins r²SCAN's Fermi level to the bulk's HSE06 band edges through the electrostatic potential in that middle, with spin–orbit coupling in the valence edge. It and the interface energy are means of the cell's two interfaces. The interface energy is against the bulk semiconductor and the strained contact, whose strain energy is the learned potential's, at the chemical potentials given, which are in the middle of any range that is left free, and against the pure element for any added atoms. That with no reservoir has each cell at the potentials that favour it least, of those that the two crystals allow with the difference between the two mixed elements held as given. A relaxation has settled once its forces are under 0.12 eV/Å and the next step promises under 0.03 eV, or once they are under 0.35 eV/Å and two steps have gained under 0.03 eV.", "check_against_measurements": {"summary": "The calculated electron barriers were compared with 84 published values, for cleanly laid metals and a few silicides on 16 semiconductors, and their difference between two semiconductors under one contact was 0.42 eV off (root mean square), or 0.38 eV without two partly finished cases. Diamond, SiC, GaN and ZnO were then set aside, as their barriers had been 0.6 to 1.2 eV off in separate checks of changing the contact, and on the other eleven it was 0.30 eV off, against 0.58 eV for predicting none, with barriers that were 0.16 eV too low on average, and nearly 0.4 eV on ZnS, ZnTe and CdTe. The difference between two contacts on one III–V crystal was worse than predicting none, and so was that between two nitrides or other such compounds on Si or Ge. On Ge, counting a later comparison, six of the seven contacts that were calculated under 0.35 eV measure 0.49 to 0.60. The ordered alloys, InAs, GaSb, AlSb, AlP, BP, BAs, BeTe, CdSe, the polar faces of CdS, compound contacts on any of these but Si and Ge, hole barriers, interface energies and the effect of changing the face are unchecked.", "properties": {"electron barrier": {"bar": "missed, with an error in a change of 0.42 eV, against a bar of 0.40 and 1.50 for predicting no change, once two partly finished cases are counted", "least_change_taken_as_resolved": "0.45 eV"}}, "failed": {"a barrier's change between two contacts on one III–V crystal": "an error in a change of 0.22 eV, against a bar of 0.40 and 0.17 for predicting no change", "a barrier's change between two nitrides or other such compounds on Si or Ge": "an error in a change of 0.36 eV, against a bar of 0.40 and 0.26 for predicting no change"}}, "notes": ["every interface is clean and at 0 K; the search lets the outer 3 to 4 Å of each crystal mix, which for a reactive metal can take up most or all of the contact, as that may be only 11 Å thick", "the search is short and can miss the lowest arrangement, and the barriers have no image lowering or band bending", "the k-mesh is shifted to leave out the zone's centre, so states at a band's very edge aren't sampled; a negative barrier means that the Fermi level lies in the band, and its size is rough", "VASP supplied the band edges' small steps from the k-mesh to the true extrema, and the spin–orbit shift", "the two mixed elements' chemical potentials differ as the energies of formation of InP and AlP do, or as nearly as the contact allows", "InAlP₂ is an ordered crystal, which stands for the alloy with equal parts"], "caution": "Some of these results are doubtful; see the notes after them.", "electron_barrier_eV": 1.02, "hole_barrier_eV": 1.21, "hse06_band_gap_eV": 2.23, "interface_energy_J_per_m2": -1.72, "interface_energy_with_no_reservoir_J_per_m2": -1.52, "values_are": "means over the cells", "cells_without_a_result": 0, "barrier_standard_error_eV": 0.2, "barrier_standard_error_is": "from the difference between a cell's two interfaces", "chemical_potentials_against_the_elements_eV": {"In": -0.36, "Al": -1.1, "P": -0.36, "Zr": 0.0}, "cells": [{"contact_face": "(0001)", "contact_strains_percent": [4.9, 1.0], "area_angstrom2": 48.3, "formula": "Al12In12P27Zr30", "electron_barrier_eV": 1.19, "hole_barrier_eV": 1.04, "interface_energy_J_per_m2": -1.86, "rough_electron_barriers_at_the_semiconductors_upper_and_lower_faces_from_the_field_in_its_middle_eV": [1.53, 0.86], "depth_of_the_deepest_atom_whose_bonding_differs_from_the_bulks_angstrom": 4.1, "k_mesh": [6, 4, 1], "largest_force_eV_per_angstrom": 0.054, "relaxation_settled": true, "thickest_mixed_layer_angstrom": 3.4, "contact_atoms": 30, "contact_atoms_over_3.6_angstrom_from_the_semiconductors": 10, "structure_from_the_learned_potential": {"lattice_angstrom": [[4.012, 4.012, 0.0], [-8.024, 4.012, 0.0], [2.516, -1.688, 37.719]], "species": ["Zr", "Zr", "Zr", "Zr", "Zr", "P", "P", "P", "Zr", "Zr", "Zr", "Zr", "Zr", "In", "In", "In", "P", "P", "P", "Al", "Al", "Al", "P", "P", "P", "In", "In", "In", "P", "P", "P", "Al", "Al", "Al", "P", "P", "P", "In", "In", "In", "P", "P", "P", "Al", "Al", "Al", "P", "P", "P", "In", "In", "In", "Al", "Al", "Al", "P", "P", "P", "Zr", "Zr", "Zr", "Zr", "Zr", "P", "P", "P", "Zr", "Zr", "Zr", "Zr", "Zr", "Zr", "Zr", "Zr", "Zr", "Zr", "Zr", "Zr", "Zr", "Zr", "Zr"], "cartesian_positions_angstrom": [[-3.923, 4.315, -15.12], [1.422, 2.505, -15.1], [-1.711, 1.82, -15.035], [-0.922, 5.097, -14.919], [-3.614, 7.486, -14.726], [-3.623, 2.46, -13.267], [-2.742, 5.793, -12.905], [0.135, 1.439, -12.9], [-5.246, 4.736, -12.526], [1.657, 4.121, -12.447], [-1.552, 3.399, -12.28], [-3.66, 7.421, -11.024], [-0.688, 6.021, -10.96], [-3.18, 4.469, -10.123], [1.852, 2.116, -9.99], [-1.984, 1.435, -9.748], [-4.089, 6.127, -8.355], [-0.131, 6.014, -8.349], [-0.018, 1.975, -8.252], [-4.017, 4.031, -7.045], [-0.034, 4.05, -7.003], [-7.973, 4.022, -6.931], [-5.973, 4.011, -5.68], [1.998, 4.005, -5.712], [-2.03, 4.016, -5.707], [-2.006, 6.018, -4.14], [-6.018, 6.018, -4.14], [-2.006, 2.006, -4.14], [0.0, 6.018, -2.588], [-4.012, 6.018, -2.588], [0.0, 2.006, -2.588], [-4.012, 4.012, -1.294], [0.0, 0.0, -1.294], [0.0, 4.012, -1.294], [-6.018, 4.012, 0.0], [2.006, 4.012, 0.0], [-2.006, 4.012, 0.0], [-2.006, 6.018, 1.552], [-6.018, 6.018, 1.552], [-2.006, 2.006, 1.552], [0.0, 6.018, 3.104], [-4.012, 6.018, 3.104], [0.0, 2.006, 3.104], [-4.012, 4.012, 4.398], [0.0, 0.0, 4.398], [0.0, 4.012, 4.398], [-6.023, 3.919, 5.728], [2.026, 4.101, 5.714], [-2.021, 4.004, 5.646], [-5.71, 6.012, 7.087], [-2.578, 5.907, 7.255], [-1.879, 2.108, 7.365], [0.696, 2.131, 9.186], [-4.654, 6.024, 9.754], [-2.042, 5.308, 9.843], [-0.558, 0.371, 10.004], [0.21, 4.148, 10.214], [-4.57, 3.219, 10.173], [-2.085, 2.441, 10.364], [-6.704, 3.687, 11.55], [2.079, 3.804, 12.164], [-3.79, 4.639, 12.197], [-0.598, 5.297, 12.374], [-2.212, 2.452, 13.023], [-6.003, 5.484, 13.278], [-2.592, 6.242, 13.662], [-0.011, 2.055, 14.695], [-4.648, 6.818, 15.06], [-2.22, 4.288, 15.196], [0.989, 5.066, 15.173], [-5.408, 3.722, 15.206], [-4.018, 5.06, 17.686], [-0.78, 5.788, 17.682], [1.506, 3.292, 17.617], [-7.326, 4.25, 17.534], [-1.604, 2.476, 17.62], [-5.454, 3.52, 20.148], [-2.182, 4.39, 20.149], [0.258, 1.943, 20.125], [-4.655, 6.837, 20.175], [0.926, 5.191, 20.287]]}, "structure_relaxed_in_r2scan": {"lattice_angstrom": [[4.012, 4.012, 0.0], [-8.024, 4.012, 0.0], [2.551, -1.714, 37.675]], "species": ["Zr", "Zr", "Zr", "Zr", "Zr", "P", "P", "P", "Zr", "Zr", "Zr", "Zr", "Zr", "In", "In", "In", "P", "P", "P", "Al", "Al", "Al", "P", "P", "P", "In", "In", "In", "P", "P", "P", "Al", "Al", "Al", "P", "P", "P", "In", "In", "In", "P", "P", "P", "Al", "Al", "Al", "P", "P", "P", "In", "In", "In", "Al", "Al", "Al", "P", "P", "P", "Zr", "Zr", "Zr", "Zr", "Zr", "P", "P", "P", "Zr", "Zr", "Zr", "Zr", "Zr", "Zr", "Zr", "Zr", "Zr", "Zr", "Zr", "Zr", "Zr", "Zr", "Zr"], "cartesian_positions_angstrom": [[-3.922, 4.36, -15.093], [1.387, 2.594, -15.12], [-1.733, 1.869, -15.049], [-0.942, 5.172, -14.92], [-3.616, 7.537, -14.744], [-3.624, 2.466, -13.229], [-2.758, 5.842, -12.9], [0.16, 1.486, -12.906], [-5.271, 4.683, -12.542], [1.667, 4.17, -12.43], [-1.553, 3.451, -12.294], [-3.654, 7.494, -11.015], [-0.695, 6.012, -10.91], [-3.177, 4.45, -10.112], [1.864, 2.169, -9.997], [-1.988, 1.444, -9.745], [-4.063, 6.101, -8.357], [-0.134, 5.999, -8.328], [-0.001, 1.95, -8.276], [-4.019, 4.016, -7.026], [-0.032, 4.021, -7.007], [-7.961, 4.008, -6.944], [-5.977, 4.01, -5.677], [2.006, 4.0, -5.722], [-2.028, 4.01, -5.707], [-2.006, 6.018, -4.14], [-6.018, 6.018, -4.14], [-2.006, 2.006, -4.14], [0.0, 6.018, -2.588], [-4.012, 6.018, -2.588], [0.0, 2.006, -2.588], [-4.012, 4.012, -1.294], [0.0, 0.0, -1.294], [0.0, 4.012, -1.294], [-6.018, 4.012, 0.0], [2.006, 4.012, 0.0], [-2.006, 4.012, 0.0], [-2.006, 6.018, 1.552], [-6.018, 6.018, 1.552], [-2.006, 2.006, 1.552], [0.0, 6.018, 3.104], [-4.012, 6.018, 3.104], [0.0, 2.006, 3.104], [-4.012, 4.012, 4.398], [0.0, 0.0, 4.398], [0.0, 4.012, 4.398], [-6.025, 3.924, 5.722], [2.024, 4.096, 5.715], [-2.024, 4.007, 5.645], [-5.661, 6.013, 7.101], [-2.562, 5.917, 7.25], [-1.962, 2.105, 7.359], [0.735, 2.125, 9.226], [-4.64, 6.051, 9.773], [-1.992, 5.337, 9.817], [-0.557, 0.4, 10.065], [0.239, 4.146, 10.212], [-4.603, 3.247, 10.24], [-2.131, 2.434, 10.333], [-6.726, 3.679, 11.632], [2.095, 3.762, 12.204], [-3.78, 4.653, 12.222], [-0.618, 5.193, 12.402], [-2.179, 2.459, 12.996], [-5.956, 5.442, 13.348], [-2.534, 6.207, 13.725], [-0.005, 2.053, 14.68], [-4.61, 6.829, 15.078], [-2.256, 4.225, 15.245], [0.983, 5.056, 15.145], [-5.356, 3.707, 15.29], [-3.973, 5.152, 17.712], [-0.698, 5.785, 17.701], [1.493, 3.331, 17.591], [-7.34, 4.326, 17.52], [-1.577, 2.447, 17.612], [-5.483, 3.534, 20.097], [-2.133, 4.414, 20.129], [0.282, 1.986, 20.129], [-4.678, 6.922, 20.148], [0.927, 5.231, 20.287]]}}, {"contact_face": "(0001)", "contact_strains_percent": [1.0, -2.8], "area_angstrom2": 80.5, "formula": "Al20In20P46Zr54", "electron_barrier_eV": 0.85, "hole_barrier_eV": 1.38, "interface_energy_J_per_m2": -1.59, "rough_electron_barriers_at_the_semiconductors_upper_and_lower_faces_from_the_field_in_its_middle_eV": [1.08, 0.63], "k_mesh": [6, 2, 1], "largest_force_eV_per_angstrom": 0.106, "relaxation_settled": true, "thickest_mixed_layer_angstrom": 3.5, "contact_atoms": 54, "contact_atoms_over_3.6_angstrom_from_the_semiconductors": 19, "structure_from_the_learned_potential": {"lattice_angstrom": [[4.012, 4.012, 0.0], [-12.035, 8.024, 0.0], [1.582, -0.667, 38.977]], "species": ["Zr", "Zr", "Zr", "Zr", "Zr", "Zr", "Zr", "Zr", "Zr", "P", "P", "P", "P", "P", "Zr", "Zr", "Zr", "Zr", "Zr", "Zr", "Zr", "Zr", "Zr", "In", "In", "In", "In", "In", "P", "P", "P", "P", "P", "Al", "Al", "Al", "Al", "Al", "P", "P", "P", "P", "P", "In", "In", "In", "In", "In", "P", "P", "P", "P", "P", "Al", "Al", "Al", "Al", "Al", "P", "P", "P", "P", "P", "In", "In", "In", "In", "In", "P", "P", "P", "P", "P", "Al", "Al", "Al", "Al", "Al", "P", "P", "P", "P", "P", "In", "In", "In", "In", "In", "P", "P", "P", "P", "P", "Al", "Al", "Al", "Zr", "Al", "Zr", "Al", "P", "P", "P", "Zr", "Zr", "Zr", "Zr", "Zr", "Zr", "Zr", "P", "P", "P", "Zr", "Zr", "Zr", "Zr", "Zr", "Zr", "Zr", "Zr", "Zr", "Zr", "Zr", "Zr", "Zr", "Zr", "Zr", "Zr", "Zr", "Zr", "Zr", "Zr", "Zr", "Zr", "Zr", "Zr", "Zr", "Zr", "Zr"], "cartesian_positions_angstrom": [[-9.02, 6.814, -15.461], [-0.539, 6.086, -15.438], [-2.73, 8.46, -15.371], [0.622, 1.159, -15.375], [-1.745, 3.293, -15.416], [1.778, 3.988, -15.37], [-5.908, 7.698, -15.269], [-8.056, 9.872, -15.271], [-3.821, 5.535, -15.287], [-8.229, 11.759, -13.344], [-4.037, 3.654, -13.338], [-0.017, 3.579, -13.35], [-7.924, 7.846, -13.236], [-3.979, 7.574, -13.18], [-5.784, 9.565, -12.733], [-2.088, 1.698, -12.757], [-9.91, 9.837, -12.728], [-2.027, 5.603, -12.683], [-6.038, 5.838, -12.63], [-3.856, 3.378, -10.73], [-0.202, 3.548, -10.724], [-7.704, 7.781, -10.594], [-4.236, 7.879, -10.529], [-6.274, 10.454, -9.987], [2.183, 5.059, -9.902], [-9.998, 9.722, -9.811], [-5.869, 5.444, -9.734], [-2.119, 5.65, -9.741], [-8.083, 6.013, -8.438], [0.079, 6.036, -8.395], [-0.041, 2.014, -8.311], [-8.015, 9.924, -8.219], [-4.021, 6.171, -8.164], [-8.03, 12.017, -7.013], [-3.993, 4.043, -7.012], [-7.999, 7.94, -6.963], [-0.002, 4.052, -7.025], [-4.01, 8.165, -6.928], [-10.032, 8.009, -5.713], [-1.978, 8.037, -5.706], [-6.013, 8.019, -5.673], [2.0, 4.007, -5.717], [-1.995, 4.017, -5.71], [-6.018, 10.03, -4.14], [-2.006, 6.018, -4.14], [-6.018, 6.018, -4.14], [2.006, 2.006, -4.14], [-2.006, 2.006, -4.14], [-8.024, 6.018, -2.588], [0.0, 6.018, -2.588], [-4.012, 6.018, -2.588], [-8.024, 10.03, -2.588], [0.0, 2.006, -2.588], [-8.024, 8.024, -1.294], [-4.012, 4.012, -1.294], [-4.012, 8.024, -1.294], [0.0, 0.0, -1.294], [0.0, 4.012, -1.294], [-10.03, 8.024, 0.0], [-2.006, 8.024, 0.0], [-6.018, 8.024, 0.0], [2.006, 4.012, 0.0], [-2.006, 4.012, 0.0], [-6.018, 10.03, 1.552], [-2.006, 6.018, 1.552], [-6.018, 6.018, 1.552], [2.006, 2.006, 1.552], [-2.006, 2.006, 1.552], [-8.024, 6.018, 3.104], [0.0, 6.018, 3.104], [-4.012, 6.018, 3.104], [-8.024, 10.03, 3.104], [0.0, 2.006, 3.104], [-8.024, 8.024, 4.398], [-4.012, 4.012, 4.398], [-4.012, 8.024, 4.398], [0.0, 0.0, 4.398], [0.0, 4.012, 4.398], [-10.035, 8.069, 5.678], [-1.999, 7.987, 5.724], [-6.011, 7.995, 5.642], [2.008, 3.982, 5.714], [-2.014, 4.006, 5.716], [-6.207, 10.016, 7.128], [-5.976, 6.024, 7.221], [-9.938, 10.028, 7.347], [-2.051, 5.986, 7.313], [-2.003, 1.982, 7.273], [-8.127, 6.142, 8.472], [0.03, 1.833, 8.791], [-0.032, 6.065, 8.876], [-4.043, 6.034, 9.0], [-7.904, 10.038, 9.037], [0.035, 3.907, 9.87], [-8.658, 7.85, 10.018], [-4.316, 3.989, 10.432], [-4.307, 8.443, 10.34], [-2.494, 6.294, 10.969], [-11.588, 8.178, 10.851], [-6.853, 9.265, 11.486], [-1.912, 3.787, 11.205], [1.974, 3.728, 11.22], [-6.82, 6.532, 11.348], [-6.253, 4.34, 12.892], [-8.954, 7.042, 12.905], [-2.099, 1.663, 12.949], [0.061, 3.475, 12.999], [-8.834, 10.465, 13.155], [-3.048, 4.841, 13.302], [-5.083, 7.294, 13.136], [0.668, 0.847, 13.568], [-0.632, 6.199, 13.774], [-6.673, 9.174, 13.946], [-4.616, 9.004, 15.703], [-10.914, 7.099, 15.746], [-1.136, 1.13, 15.742], [-2.529, 6.723, 15.757], [-3.409, 3.415, 15.882], [1.833, 2.147, 15.784], [-7.808, 7.983, 15.934], [-0.398, 4.424, 15.845], [-5.525, 5.747, 15.856], [-2.167, 4.813, 18.417], [-2.987, 1.617, 18.378], [-4.353, 7.037, 18.401], [-5.236, 3.865, 18.436], [-6.517, 9.265, 18.393], [-7.427, 6.117, 18.45], [3.252, 3.397, 18.365], [-9.705, 8.368, 18.43], [0.066, 2.541, 18.347], [-3.33, 3.453, 21.044], [-0.332, 4.42, 20.945], [-5.553, 5.731, 21.054], [-2.506, 6.657, 21.037], [-7.848, 8.026, 21.045], [-4.718, 8.84, 20.984], [1.895, 2.238, 20.993], [-10.919, 7.037, 21.018], [-1.121, 1.217, 20.944]]}, "structure_relaxed_in_r2scan": {"lattice_angstrom": [[4.012, 4.012, 0.0], [-12.035, 8.024, 0.0], [1.63, -0.658, 38.991]], "species": ["Zr", "Zr", "Zr", "Zr", "Zr", "Zr", "Zr", "Zr", "Zr", "P", "P", "P", "P", "P", "Zr", "Zr", "Zr", "Zr", "Zr", "Zr", "Zr", "Zr", "Zr", "In", "In", "In", "In", "In", "P", "P", "P", "P", "P", "Al", "Al", "Al", "Al", "Al", "P", "P", "P", "P", "P", "In", "In", "In", "In", "In", "P", "P", "P", "P", "P", "Al", "Al", "Al", "Al", "Al", "P", "P", "P", "P", "P", "In", "In", "In", "In", "In", "P", "P", "P", "P", "P", "Al", "Al", "Al", "Al", "Al", "P", "P", "P", "P", "P", "In", "In", "In", "In", "In", "P", "P", "P", "P", "P", "Al", "Al", "Al", "Zr", "Al", "Zr", "Al", "P", "P", "P", "Zr", "Zr", "Zr", "Zr", "Zr", "Zr", "Zr", "P", "P", "P", "Zr", "Zr", "Zr", "Zr", "Zr", "Zr", "Zr", "Zr", "Zr", "Zr", "Zr", "Zr", "Zr", "Zr", "Zr", "Zr", "Zr", "Zr", "Zr", "Zr", "Zr", "Zr", "Zr", "Zr", "Zr", "Zr", "Zr"], "cartesian_positions_angstrom": [[-9.068, 6.877, -15.448], [-0.597, 6.161, -15.413], [-2.881, 8.552, -15.466], [0.564, 1.161, -15.383], [-1.757, 3.318, -15.365], [1.694, 4.022, -15.38], [-5.949, 7.703, -15.279], [-8.069, 9.939, -15.232], [-3.842, 5.534, -15.335], [-8.326, 11.796, -13.326], [-3.949, 3.694, -13.321], [-0.04, 3.651, -13.31], [-7.858, 7.887, -13.241], [-4.012, 7.52, -13.269], [-5.684, 9.536, -12.731], [-2.075, 1.72, -12.733], [-9.931, 9.758, -12.741], [-2.082, 5.638, -12.667], [-6.006, 5.759, -12.673], [-3.94, 3.468, -10.709], [-0.161, 3.7, -10.683], [-7.797, 7.838, -10.643], [-4.054, 7.87, -10.654], [-6.254, 10.45, -10.01], [2.221, 5.201, -9.86], [-9.958, 9.938, -9.83], [-5.886, 5.632, -9.747], [-2.12, 5.677, -9.74], [-8.08, 6.005, -8.402], [0.073, 6.01, -8.366], [0.01, 2.002, -8.256], [-7.978, 9.943, -8.224], [-4.01, 6.099, -8.138], [-8.017, 12.01, -7.0], [-4.004, 4.008, -7.0], [-7.992, 7.953, -6.968], [-0.014, 4.024, -6.998], [-4.012, 8.123, -6.943], [-10.018, 8.009, -5.705], [-1.993, 8.027, -5.701], [-6.009, 8.02, -5.674], [2.005, 4.006, -5.71], [-2.008, 4.011, -5.702], [-6.018, 10.03, -4.14], [-2.006, 6.018, -4.14], [-6.018, 6.018, -4.14], [2.006, 2.006, -4.14], [-2.006, 2.006, -4.14], [-8.024, 6.018, -2.588], [0.0, 6.018, -2.588], [-4.012, 6.018, -2.588], [-8.024, 10.03, -2.588], [0.0, 2.006, -2.588], [-8.024, 8.024, -1.294], [-4.012, 4.012, -1.294], [-4.012, 8.024, -1.294], [0.0, 0.0, -1.294], [0.0, 4.012, -1.294], [-10.03, 8.024, 0.0], [-2.006, 8.024, 0.0], [-6.018, 8.024, 0.0], [2.006, 4.012, 0.0], [-2.006, 4.012, 0.0], [-6.018, 10.03, 1.552], [-2.006, 6.018, 1.552], [-6.018, 6.018, 1.552], [2.006, 2.006, 1.552], [-2.006, 2.006, 1.552], [-8.024, 6.018, 3.104], [0.0, 6.018, 3.104], [-4.012, 6.018, 3.104], [-8.024, 10.03, 3.104], [0.0, 2.006, 3.104], [-8.024, 8.024, 4.398], [-4.012, 4.012, 4.398], [-4.012, 8.024, 4.398], [0.0, 0.0, 4.398], [0.0, 4.012, 4.398], [-10.029, 8.041, 5.691], [-2.003, 8.001, 5.718], [-6.017, 7.995, 5.648], [2.005, 3.985, 5.701], [-2.017, 4.001, 5.705], [-6.186, 9.992, 7.178], [-6.02, 6.03, 7.236], [-9.909, 10.02, 7.326], [-2.052, 5.987, 7.285], [-2.017, 1.982, 7.254], [-8.132, 6.066, 8.573], [0.031, 1.859, 8.724], [-0.051, 6.063, 8.87], [-4.027, 5.998, 8.98], [-7.918, 10.035, 9.057], [0.044, 3.897, 9.842], [-8.696, 7.841, 10.046], [-4.24, 4.011, 10.425], [-4.368, 8.292, 10.416], [-2.328, 6.273, 10.842], [-11.608, 8.28, 10.828], [-6.838, 9.359, 11.394], [-1.887, 3.724, 11.177], [1.971, 3.702, 11.202], [-6.756, 6.64, 11.339], [-6.213, 4.336, 12.782], [-8.899, 7.055, 12.906], [-2.033, 1.649, 12.981], [0.076, 3.516, 13.018], [-8.804, 10.454, 13.144], [-2.999, 4.892, 13.224], [-5.028, 7.274, 13.276], [0.692, 0.861, 13.521], [-0.624, 6.216, 13.743], [-6.612, 9.225, 13.916], [-4.595, 9.052, 15.733], [-10.906, 7.136, 15.762], [-1.171, 1.095, 15.708], [-2.567, 6.718, 15.695], [-3.411, 3.466, 15.83], [1.864, 2.149, 15.733], [-7.784, 8.049, 15.907], [-0.428, 4.435, 15.834], [-5.556, 5.786, 15.866], [-2.147, 4.856, 18.376], [-2.987, 1.666, 18.334], [-4.313, 7.12, 18.371], [-5.223, 3.89, 18.369], [-6.51, 9.309, 18.417], [-7.48, 6.158, 18.45], [3.226, 3.46, 18.351], [-9.692, 8.428, 18.4], [0.078, 2.522, 18.284], [-3.386, 3.463, 21.055], [-0.351, 4.393, 20.986], [-5.586, 5.759, 21.022], [-2.551, 6.649, 20.991], [-7.865, 8.068, 21.104], [-4.788, 8.824, 21.084], [1.872, 2.222, 21.013], [-10.942, 7.048, 21.029], [-1.182, 1.228, 21.005]]}}], "notes_on_the_results": {"notes": ["in cells 1 and 2 the two interfaces together are rich in the semiconductor's anions, as the search could choose among a face's endings and add atoms; a real contact with fewer to draw on could have another barrier", "in all of its cells the two crystals have mixed, so the interface isn't abrupt: the barrier there is that of the mixed layer found, and not of the contact's own crystal and face, and the interface energy includes the heat of that reaction, as far as this thin cell and short search let it go", "the search could add or remove atoms at the chemical potentials given, as if from a reservoir, and the interface energy includes what that gained; had the two crystals been their only source, with pure elements left over or the alloy's proportions shifted, the same cells would give −1.52 J/m², or less if those elements reacted in turn", "along (001) this ordered alloy is a stack of pure planes, and the search tried only three of each face's four endings, so which parent compound's layer meets the contact, and a surplus of up to a plane, may come from that limit or from only a slight preference"]}, "run_times": ["structure search with the learned potential PET-MAD, 2 runs (81 to 140 atoms): 600 to 740 s each on 16 vCPUs (AMD EPYC).", "r²SCAN relaxation in our DFT code, 2 runs (81 to 140 atoms): 102 to 249 s each on 16 vCPUs (AMD EPYC).", "r²SCAN single point in our DFT code (81 atoms): 420 s on 16 vCPUs (AMD EPYC).", "r²SCAN single point in our DFT code (140 atoms): 145 s on 16 vCPUs (AMD EPYC)."]}